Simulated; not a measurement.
{"fragment": "AlI3", "formula": "AlI3", "covered_by": "Cl*, 12 in the cell, or 8.6 a nm²", "face": "Al₃Ta(110)", "about": "Part of a network of reactions for the thermal atomic layer deposition of Al3Ta on itself. The slab was cut from the crystal at rev-vdW-DF2's lattice (a = 3.846, c = 8.550 Å), and is 8.1 Å thick, with its lowest 57% of atoms held and Al outermost. In rev-vdW-DF2 it had the lowest surface energy of 23 endings of 9 low-index faces that aren't polar, each in its smallest cell, at chemical potentials midway between those of the film's equilibria with its two neighbouring solids. In rev-vdW-DF2's tests of this slab with Cl, CO and an adatom, a finer k-mesh than the energies' moved an energy of adsorption by up to 0.01 eV (0.7%), a wider cell (where the site was the same) by 0.01 eV (0.6%), and more held layers by 0.04 eV (2.3%), where the percentages are of those energies' mean size.", "method": "Plane-wave PAW DFT in our DFT code. rev-vdW-DF2 made the structures and vibrations, from starts that learned potentials proposed, and r²SCAN+rVV10, optB88-vdW and RPBE are single points on those structures. optB88-vdW is close kin to rev-vdW-DF2, so their agreement shows little. RPBE has no dispersion, so it binds large fragments too weakly, to the slab and to each other. A star marks what is adsorbed. Energies are electronic, with no zero-point energy unless they say so. PET-MAD ran with D3 dispersion. The slab is Al66Ta18, with its lowest 48 atoms held, in a cell of 1.40 nm² by 27.5 Å, with a dipole correction. Its k-mesh is 2×2 shifted for structures and 3×3 for energies, which are extrapolated from a Gaussian smearing of 0.2 eV. Each energy had a search for lower electronic states. rev-vdW-DF2's also tested for a magnet, and the other methods have spin only where it found one. In a bond or a structure the slab's atoms are marked (s) and the layer's (l), and z is from the slab's highest atom under the layer alone. Atoms count as bonded within 1.22 times the sum of their covalent radii plus 0.1 Å, and hollows of different stacking aren't told apart. Wavenumbers are with the slab held still, so by the reduced mass the stretch of a bond to one of its atoms is too low, by up to about half where that atom is much the lighter. The layer is held still too, so the stretch of a heavy atom's bond to one of its light atoms can be several times too low. The layer's copies are spectators, and whatever the equation names is added to them. Every structure has that same count, which stay whole on the slab but are arranged anew, and its energy is taken against the layer alone, as its own search arranged it, which needn't be the lowest way. What is added can squeeze the spectators into the rest of a small cell, which can cost more than on a wide face at this coverage. Only a metal atom that is added, bare or in a complex, may bond to spectators, and not if one of its ligands is their like. Any other bond to one counts as another species, and so as another step. Whether such a layer would form, or last at a process's temperature, isn't tested here.", "the_layer_alone_in_rev-vdW-DF2": {"copies_by_their_bonds": {"Cl to 2 Al": 7, "Cl to 2 Al and 1 Ta": 3, "Cl to 1 Al": 2}, "it_rebuilds_the_face": "It moves atoms of the slab by up to about 1.6 Å."}, "known_errors": ["Against 9 binding energies of H, O and small molecules on Ru, Rh and Ir, derived from measurements, the mean absolute error was 0.33 eV (29% of the mean size) in rev-vdW-DF2, 0.49 (43%) in r²SCAN+rVV10, 0.33 (29%) in optB88-vdW and 0.29 (25%) in RPBE. In rev-vdW-DF2, all of them were too strong. RPBE's error is mostly that of NH₃ and two alkanes, which it binds too weakly or not at all. In rev-vdW-DF2, 7 differences between them of over 0.2 eV (0.61 on average) were 25% off, and 100% had the right sign. So rev-vdW-DF2 missed our pass mark (0.2 eV and 25%, with differences under 50% off and 85% right in sign). Trends between faces are barely tested. No measured case had a halogen, a precursor or a large ligand, or was on Mo or a compound.", "In all 26 whole reactions that were checked against tabulated enthalpies (of metal halides, carbonyls and RuO₄), all four methods put the way from the gaseous precursor to the film too far uphill, by a mean 1.6 to 1.9 eV a molecule (47% to 57% of the mean size). Their spread doesn't show this error, and how it's shared among the steps is unknown.", "That check is of clean faces. Among spectators only two values were checked, water's binding among O on Ru and CO's barrier to burning among O on Rh (with 0.44 of a layer, against the measured 0.5), and the mean absolute error was 0.18 eV (20% of the mean size) in rev-vdW-DF2, 0.33 (37%) in r²SCAN+rVV10, 0.18 (21%) in optB88-vdW and 0.27 (30%) in RPBE. These are too few for a pass.", "A lower arrangement may exist. A fragment that is no step's reactant has seldom had such a start.", "Of 161 random states and tops on covered faces, a search twice as long from another seed found one lower by over 0.1 eV for 29 (18%), by 1.12 eV at most, and only a higher one for 25. It found one for 1 of the 2 that had none.", "In 14 random cases with no spin in the narrower cells, VASP's r²SCAN+rVV10 gave the saddles' heights over their two ends within 0.008 eV of this program's on average (1.0% of their mean size), and 0.04 eV at worst."], "search": "The learned potential PET-MAD relaxed 112 starts, and then 96 changes to the lowest. The starts brought the free molecule down onto the layer or into a hole in it, or took its poses from the clean face, so a lower form may lie behind a barrier. Some were set aside, as one of the slab's atoms left its site (7 starts); a spectator rose out of contact with the slab (3 starts). Another learned potential relaxed the lowest again. DFT relaxed 3 of the proposed structures.", "reaction": "AlI3(g) → AlI3*", "its_energy_eV": {"covered": {"rev-vdW-DF2": -0.85, "r²SCAN+rVV10": -0.93, "optB88-vdW": -1.04, "RPBE": 0.17, "range": "1.21 eV, 162% of their mean size (0.19 eV without RPBE)", "signs": "differ, but only by RPBE's"}, "clean": {"rev-vdW-DF2": -2.66, "r²SCAN+rVV10": -2.75, "optB88-vdW": -2.6, "RPBE": -1.57}}, "rise_from_the_clean_face_eV": {"rev-vdW-DF2": 1.81, "r²SCAN+rVV10": 1.82, "optB88-vdW": 1.56, "RPBE": 1.75, "range": "0.26 eV, 15% of their mean size (0.26 eV without RPBE)", "signs": "agree"}, "in_rev-vdW-DF2": {"bonded": "it lies clear of the slab; Al to a spectator's Cl", "bonded_on_the_clean_face": "Al to 4 Al and 1 Ta; I to 2 Al; I to 1 Al (×2)", "bonds_to_the_slab_Å": "none, and the nearest contact is 4.43 Å", "own_bonds_Å": {"Al1–I2": 2.52, "Al1–I3": 2.52, "Al1–I4": 2.52}, "bader_charge_e": 0.06, "bader_charges_e": {"Al1": 2.11, "I2": -0.68, "I3": -0.68, "I4": -0.68}, "work_function_eV": {"the_layer_alone": 5.0, "with_it": 5.79}, "wavenumbers_cm-1": "13 16 21 40 41 42 67 67 132 220 370 372", "to_the_nearest_spectators_Å": ["Al1–Cl(l) 2.41", "I3–Cl(l) 3.90", "I3–Cl(l) 3.91"], "structure_Å": "Al1 0.00 0.00 3.35; I2 2.09 -1.27 3.93; I3 0.08 2.50 3.61; I4 -2.19 -1.12 3.88; Cl(l) 0.05 -0.36 0.97; Cl(l) -2.58 1.60 0.90; Cl(l) 2.72 1.53 0.89"}, "notes": ["AlI3* is bound differently on the clean face (Al to 4 Al and 1 Ta; I to 2 Al; I to 1 Al (×2)), so the two faces' values are of unlike states."], "notes_on_the_results": {"doubts": ["AlI3*, with the layer, moves an atom of the slab by about 1.36 Å, so it doesn't simply lie on the face as that was cut."]}, "run_times": ["a search for a fragment's layers with the learned potential PET-MAD (108 atoms): 2,797 s on 16 vCPUs (AMD EPYC).", "anneals by molecular dynamics, and relaxations with a learned potential, and not DFT (96 atoms): 98 s on one shared H100.", "relaxations with a learned potential, and not DFT, 2 runs (96 to 100 atoms): 2 s each on one shared H100.", "rev-vdW-DF2 relaxation of a slab in our DFT code, 8 runs (96 to 100 atoms): 90 to 276 s each on 16 vCPUs (AMD EPYC, Intel Xeon).", "rev-vdW-DF2 single point on a slab in our DFT code, with a search for lower electronic states, 6 runs (96 to 100 atoms): 49 to 875 s each on 16 vCPUs (AMD EPYC, Intel Xeon).", "a search for a fragment's poses with the learned potential PET-MAD (88 atoms): 657 s on 16 vCPUs (AMD EPYC).", "a search for a fragment's poses among spectators with the learned potential PET-MAD (100 atoms): 911 s on 16 vCPUs (Intel Xeon).", "r²SCAN+rVV10 single point on a slab in our DFT code, with a search for lower electronic states, 3 runs (96 to 100 atoms): 174 to 569 s each on 16 vCPUs (AMD EPYC, Intel Xeon).", "optB88-vdW single point on a slab in our DFT code, with a search for lower electronic states, 3 runs (96 to 100 atoms): 62 to 95 s each on 16 vCPUs (AMD EPYC, Intel Xeon).", "RPBE single point on a slab in our DFT code, with a search for lower electronic states, 3 runs (96 to 100 atoms): 59 to 149 s each on 16 vCPUs (AMD EPYC, Intel Xeon).", "rev-vdW-DF2 force constants of an adsorbate by finite differences in our DFT code (100 atoms): 1,196 s on 16 vCPUs (Intel Xeon)."]}